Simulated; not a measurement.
{"formula": "Tl3BiPu2S6", "space_group": "C2/m", "property": "orbital make-up of the electronic states", "method": {"name": "r²SCAN+rVV10, with Löwdin's projections of the states", "program": "our DFT code", "known_error": "In our tests on 61 crystals, our DFT code and VASP agreed within 0.05 eV on a centre and 1 point on a share nine times in ten, but another choice of orbitals often changes a share by 10 to 60% of itself, and typically moves a centre by 0.1 eV, or by 0.3 for an early metal's d and 0.7 for a metal's p."}, "notes": ["Our DFT code projects the states on free atoms' orbitals, made orthogonal by Löwdin's method, and our own script averages over energy, so counts and shares are approximate.", "A shell's centre is the mean energy of the middle 80% of its filled states, over all its element's atoms, and its marks are the means around their 10% and 90% points. Its count includes its share of the bonds, so a formally empty shell has one too.", "Energies are from the valence-band top, and states are counted down to −12 eV, or −17 for Tl 6s, Tl 6p, Bi 6s, Bi 6p, Pu 6d and S 3p. A shell may have gaps between its marks, so its centre is a mean and needn't be a level. Weight in a distant band can pull a mark far out, and the centre too.", "In reality the 5f states of Pu are much changed by spin–orbit coupling and by correlation, which are left out, so their figures are only a rough guide.", "The shares of the highest filled and the lowest empty state are means over any states that are degenerate with them. Those within 0.3 eV can differ, since a flatter band nearby can outweigh that state.", "The rest of the states lies in shells that aren't named, such as most elements' outer s, or in no orbital, as between the atoms. Most metals' empty p shells aren't projected on, so their neighbours' counts and shares take in part of that weight.", "The d shell of Pu is wide enough to take in part of the neighbours' states, so its weight in the filled states can be too high.", "These states are calculated without spin–orbit coupling, which would split Bi 6p and Tl 6p.", "The remaining notes are on the crystal's structure and ground state.", "A partly filled 5f shell has several states in r²SCAN, and a calculation can end in one that is up to 0.1 eV per atom above the lowest, with another gap and another ranking of the magnetic orders.", "r²SCAN puts the filled 5f levels of plutonium too high and the empty ones too low, so the real gap may be much wider than r²SCAN's.", "The ground state's two gaps alone don't show whether spin–orbit coupling has inverted the bands.", "With spin–orbit coupling a gap in r²SCAN+rVV10 is usually too narrow, unless the bands are inverted, so it needn't be nearer the real one than the gap without.", "r²SCAN+rVV10 can choose the wrong magnetic order, or give one to a crystal that really has none."], "caution": "The crystal's structure or ground state is in some doubt; see the notes after the results.", "values": {"filled_shells": {"Tl 6s": {"electrons_per_atom": 1.9, "centre_eV": -4.82, "lower_mark_eV": -6.3, "upper_mark_eV": -1.5}, "Tl 6p": {"electrons_per_atom": 0.9, "centre_eV": null, "lower_mark_eV": null, "upper_mark_eV": -2.1}, "Bi 6s": {"electrons_per_atom": 1.9, "centre_eV": -10.43, "lower_mark_eV": -13.9, "upper_mark_eV": -2.5}, "Bi 6p": {"electrons_per_atom": 2.1, "centre_eV": null, "lower_mark_eV": null, "upper_mark_eV": -2.9}, "Pu 6d": {"electrons_per_atom": 2.0, "centre_eV": null, "lower_mark_eV": null, "upper_mark_eV": -1.8}, "Pu 5f": {"electrons_per_atom": 5.3, "centre_eV": -0.58, "lower_mark_eV": -2.1, "upper_mark_eV": -0.1}, "S 3p": {"electrons_per_atom": 4.6, "centre_eV": -2.88, "lower_mark_eV": -4.9, "upper_mark_eV": -1.6}}, "shares_within_0.3_eV_of_the_valence_band_top_percent": {"Pu 5f": 91, "S 3p": 6, "Pu 6d": 1, "Tl 6p": 1, "the rest": 1}, "shares_within_0.3_eV_of_the_conduction_band_bottom_percent": {"Pu 5f": 83, "S 3p": 5, "Tl 6p": 5, "Bi 6p": 3, "Pu 6d": 3, "the rest": 2}, "shares_of_the_highest_filled_state_percent": {"Pu 5f": 66, "S 3p": 25, "Pu 6d": 4, "Tl 6s": 2, "Tl 6p": 1, "the rest": 2}, "shares_of_the_lowest_empty_state_percent": {"Pu 5f": 88, "Tl 6p": 4, "Bi 6p": 3, "Pu 6d": 3, "S 3p": 1, "the rest": 1}}, "structure": {"cell": {"a": 7.077, "b": 12.419, "c": 7.733, "beta": 108.12}, "sites": [["Tl", "2a", 0, 0, 0], ["Tl", "4g", 0, 0.3329, 0], ["Bi", "2d", 0, 0.5, 0.5], ["Pu", "4h", 0, 0.1665, 0.5], ["S", "4i", 0.2306, 0, 0.7057], ["S", "8j", 0.2367, 0.3323, 0.7046]], "relaxed_in": "r²SCAN+rVV10", "starting_structure": "a calculated one from the Alexandria database"}, "ground_state": {"method": "r²SCAN+rVV10", "program": "our DFT code", "energy_above_hull_meV_per_atom": 0, "magnetic_order": "antiferromagnetic"}, "notes_on_the_results": {"notes": ["Part of Tl 6p lies far down, among the s bands, which pull its lower mark down to −12.8 eV, and can pull its centre too, which comes out at −4.85 eV, so neither is given as a value.", "Part of Bi 6p lies far down, among the s bands, which pull its lower mark down to −11.7 eV, and can pull its centre too, which comes out at −4.87 eV, so neither is given as a value.", "Part of Pu 6d lies far down, among the s bands, which pull its lower mark down to −12.9 eV, and can pull its centre too, which comes out at −5.32 eV, so neither is given as a value.", "The remaining notes are on the crystal's structure and ground state.", "The ground state's moments on plutonium are the spins alone, without the orbital moments that spin–orbit coupling brings. The real moments on plutonium, and their order, may be quite different, or they may vanish."]}, "run_times": {"this_property": ["Our DFT code, r²SCAN+rVV10 single point with density of states (24 atoms, 45 k-points, 288-point k-mesh for the density of states, spin-polarised): 4.4 min on 16 vCPUs (Intel Xeon)."]}}